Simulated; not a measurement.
{"material": "amorphous SiO₂/largely crystalline HfO₂ with an oxide layer of 50% Ca and 50% Sr", "family": "dipole layers between amorphous silica and largely crystalline hafnia", "design": {"dopant": "Sr", "codopant": "Ca", "share": 50}, "added_cations_1e14_per_cm2": {"Ca": 3.63, "Sr": 3.63}, "method": "Learned potentials made this structure. NEP89 quenched the two films, and PET-MAD relaxed them, and then, with every mass set to 25 u, melted the middle of the stack at 5000 K, held it at 3200 K for 4.5 ps, cooled it to 1400 K in 9 ps and then to 100 K, and relaxed it. r²SCAN at 500 eV (PAW, Γ point, dipole correction) then relaxed it for up to 12 steps, towards 0.12 eV/Å. Atoms tagged 0 stayed where the potentials put them, and those tagged 2 moved as one body. The undoped stacks' and crystalline oxides' values were calculated beforehand in the DFT code, with the same PAW files. A threshold shift is the vacuum step of a blank, which is the same stack with a layer of HfO₂, less this stack's.", "check_against_measurements": "This method missed its check: for six elements, differences between mean shifts were 0.32 V off, where 0.25 was allowed and predicting no change gives 0.44. That supports a large change's direction, and not its size. The other quantities are unchecked. No measured shift was compared for Ca. Measured with Sr alone, in other stacks: the most negative of five caps of unknown dose (Kirsch et al., Applied Physics Letters, 2008), whose shifts were 0.25 to 0.6 V in size (Sivasubramani et al., VLSI Symposium 2007).", "limits": "There is no silicon channel, gate metal or fixed charge, and the layer was put at the interface by hand. The potentials have no explicit long-range electrostatics. PET-MAD's energies favour large dipoles more than r²SCAN's do, so it probably exaggerates differences between layers. The slab's free faces can set its gap. The melt's height is fixed by an assumed volume for each oxide, which the added thickness mostly repeats.", "note": "This is one small glass. Its step scatters from glass to glass by 0.6 to 1.2 V, depending on the layer, so only the mean of many is a prediction. A state's shares are as the DFT code divides it among the atoms, and another division would give other shares.", "zero_of_the_shifts": "The blank only adds HfO₂ to HfO₂, which should shift nothing, yet its vacuum step lies 0.26 ± 0.05 V from that of the stack with no layer, for an unknown cause. So the zero of these shifts is unsure by about that much, and those from the blank were mostly more negative than the measured ones.", "threshold_shift_of_all_cells_V": {"mean": -1.178, "standard_error": 0.075, "cells": 127, "mean_from_the_stack_with_no_layer": -0.917}, "r2SCAN": {"vacuum_step_hafnia_less_silica_eV": -0.829, "slab_gap_eV": 4.158, "highest_filled_state_shares": {"Si": 0.03, "O": 0.96, "Hf": 0.0, "Sr": 0.0, "Ca": 0.01}, "lowest_empty_state_shares": {"Si": 0.06, "O": 0.58, "Hf": 0.18, "Sr": 0.11, "Ca": 0.07}, "threshold_shift_V": -1.104, "largest_force_left_eV_per_angstrom": 0.094, "dopants": {"Ca": {"effective_coordination_number": 4.62, "oxygen_bond_angstrom": 2.321, "share_of_its_oxygens_on_Si": 0.5, "share_of_its_oxygens_on_Hf": 0.56}, "Sr": {"effective_coordination_number": 5.55, "oxygen_bond_angstrom": 2.528, "share_of_its_oxygens_on_Si": 0.62, "share_of_its_oxygens_on_Hf": 0.43}}, "Si_O_Si_bridges": 43, "oxygens_on_one_Si": 10, "O_O_bonds": 0}, "structure_from_the_learned_potentials": {"cell_angstrom": [10.5, 10.5, 29.0], "elements": "Si O O O O Si Si O O O Si O Si O O Si Si O Si Si O O O O O O O Si O O Si O O O O O O O Si O Si Si O O Si O Si O O O O Si O O O O Si O O O Si O O Si O O Si O O Si Si Si O Hf Hf O O O O O O O O Hf O Hf O O O O O Hf O Hf O Hf O O O O O Hf Hf O O Hf Hf O O O O O Hf Hf O O O O Hf Hf O O O O Hf Hf O O O O Hf Hf O O Hf Hf O Hf Hf O O O Hf O O O Sr Sr Sr O Ca O Sr O Ca Ca O O O Ca", "tags": "0000010110110111001010101011001011000011011001010110110111100001101001002212221211111122212121211221211122121112221111221221121112222221122122111111111111111111", "positions_angstrom": [[2.89, 8.423, 5.92], [7.888, 6.806, 6.268], [8.286, 2.009, 7.247], [9.665, 8.575, 5.772], [4.387, 8.602, 5.345], [9.341, 0.49, 12.532], [6.776, 9.222, 8.802], [4.16, 3.406, 9.96], [8.804, 2.582, 16.139], [8.072, 8.752, 7.938], [10.318, 8.64, 11.148], [9.668, 7.482, 10.256], [1.938, 3.24, 6.987], [7.319, 10.454, 9.735], [8.421, 8.442, 15.751], [9.2, 5.902, 10.081], [1.843, 8.073, 8.461], [3.144, 2.26, 6.508], [7.461, 5.878, 12.502], [1.388, 6.0, 6.462], [6.023, 1.914, 10.713], [4.971, 0.527, 5.755], [1.52, 5.803, 13.005], [1.742, 9.541, 5.563], [10.378, 5.037, 10.81], [8.966, 5.626, 8.456], [7.826, 5.625, 10.878], [6.988, 9.289, 16.041], [0.643, 9.047, 7.92], [0.4, 2.81, 6.683], [0.508, 0.904, 10.128], [2.182, 4.626, 6.224], [4.016, 7.896, 11.778], [10.078, 0.675, 13.913], [7.006, 9.18, 5.51], [5.868, 2.868, 6.199], [1.496, 6.551, 7.993], [10.315, 5.756, 6.164], [2.588, 8.755, 11.527], [6.091, 8.19, 9.888], [8.16, 8.385, 6.343], [6.74, 0.529, 11.152], [7.786, 0.998, 12.331], [10.125, 0.452, 6.292], [8.85, 5.644, 6.833], [2.001, 1.577, 10.234], [0.329, 9.528, 6.382], [2.371, 8.273, 9.951], [4.987, 1.571, 8.259], [10.195, 1.387, 11.44], [0.173, 3.598, 13.206], [9.874, 1.693, 7.264], [0.415, 9.819, 10.229], [5.832, 9.866, 11.828], [2.157, 7.042, 5.485], [6.379, 7.192, 12.354], [5.608, 8.279, 11.461], [2.094, 3.906, 11.339], [8.798, 6.247, 13.293], [5.635, 9.435, 7.675], [4.702, 1.822, 6.666], [6.578, 3.609, 8.561], [3.113, 8.473, 7.537], [0.764, 4.67, 12.168], [9.255, 9.383, 12.133], [1.97, 3.516, 8.572], [2.546, 3.11, 10.004], [10.328, 1.296, 8.749], [8.047, 4.34, 6.369], [5.495, 2.653, 9.372], [7.188, 3.207, 7.091], [5.518, 9.542, 6.061], [3.455, 2.133, 21.828], [10.454, 0.662, 23.221], [1.693, 7.161, 17.122], [6.95, 2.132, 21.832], [5.2, 4.62, 23.597], [5.205, 7.061, 23.648], [5.104, 2.618, 16.345], [5.206, 9.869, 23.594], [0.06, 3.595, 18.004], [7.287, 6.169, 17.633], [8.679, 9.092, 19.947], [3.314, 9.814, 19.346], [1.696, 0.653, 19.767], [0.095, 4.859, 19.565], [10.451, 4.66, 21.64], [10.449, 7.384, 21.835], [10.46, 9.912, 21.636], [10.188, 0.923, 18.17], [1.707, 9.867, 23.592], [6.755, 9.87, 19.504], [3.452, 4.661, 21.642], [3.475, 4.739, 19.573], [10.452, 2.135, 21.834], [7.131, 5.119, 19.387], [1.686, 8.651, 20.049], [3.453, 7.382, 21.838], [8.7, 4.62, 23.596], [9.072, 6.162, 19.33], [6.957, 7.38, 21.829], [1.651, 2.031, 18.273], [8.893, 7.326, 17.467], [1.798, 5.874, 19.011], [1.707, 1.808, 23.644], [3.455, 0.662, 23.219], [3.392, 3.656, 15.959], [8.699, 7.064, 23.655], [3.421, 3.265, 18.155], [2.88, 0.533, 17.596], [5.15, 3.354, 20.028], [3.459, 9.906, 21.637], [6.953, 5.914, 23.224], [8.701, 3.25, 22.123], [5.157, 5.781, 19.311], [3.204, 8.387, 17.822], [1.709, 2.607, 16.106], [8.766, 3.603, 19.954], [6.952, 0.664, 23.223], [8.702, 8.5, 22.12], [5.526, 8.778, 15.61], [1.7, 4.616, 23.596], [8.707, 9.873, 23.588], [5.167, 8.685, 19.981], [8.749, 2.5, 18.108], [1.702, 8.498, 22.12], [0.074, 8.491, 17.931], [4.986, 0.549, 19.232], [6.986, 3.635, 18.079], [5.2, 1.813, 23.65], [5.202, 3.252, 22.122], [5.206, 8.498, 22.121], [1.696, 7.059, 23.65], [6.953, 9.91, 21.639], [10.448, 5.912, 23.226], [5.44, 2.282, 18.334], [1.695, 3.431, 20.025], [1.703, 3.25, 22.12], [3.45, 5.912, 23.228], [1.713, 8.23, 15.497], [8.701, 1.813, 23.65], [6.954, 4.658, 21.641], [0.095, 9.8, 19.515], [7.057, 8.949, 17.712], [7.299, 0.298, 15.638], [2.732, 10.189, 12.16], [5.143, 7.035, 17.27], [6.827, 2.544, 14.575], [1.844, 1.798, 13.162], [7.319, 1.16, 18.665], [0.08, 7.306, 14.087], [3.067, 5.632, 16.466], [4.075, 5.261, 12.59], [10.316, 6.258, 16.495], [3.416, 9.654, 15.893], [10.391, 4.012, 15.487], [1.086, 8.188, 12.084], [6.53, 4.695, 13.095], [3.612, 3.442, 14.045], [9.533, 0.215, 15.965]]}, "structure_after_r2SCAN": {"cell_angstrom": [10.5, 10.5, 29.0], "elements": "Si O O O O Si Si O O O Si O Si O O Si Si O Si Si O O O O O O O Si O O Si O O O O O O O Si O Si Si O O Si O Si O O O O Si O O O O Si O O O Si O O Si O O Si O O Si Si Si O Hf Hf O O O O O O O O Hf O Hf O O O O O Hf O Hf O Hf O O O O O Hf Hf O O Hf Hf O O O O O Hf Hf O O O O Hf Hf O O O O Hf Hf O O O O Hf Hf O O Hf Hf O Hf Hf O O O Hf O O O Sr Sr Sr O Ca O Sr O Ca Ca O O O Ca", "tags": "0000010110110111001010101011001011000011011001010110110111100001101001002212221211111122212121211221211122121112221111221221121112222221122122111111111111111111", "positions_angstrom": [[2.89, 8.423, 5.92], [7.888, 6.806, 6.268], [8.286, 2.009, 7.247], [9.665, 8.575, 5.772], [4.387, 8.602, 5.345], [9.363, 0.46, 12.438], [6.776, 9.222, 8.802], [4.169, 3.425, 9.938], [8.763, 2.514, 15.789], [8.072, 8.752, 7.938], [10.332, 8.634, 11.07], [9.684, 7.466, 10.202], [1.938, 3.24, 6.987], [7.31, 10.474, 9.701], [8.412, 8.363, 15.367], [9.18, 5.9, 10.055], [1.843, 8.073, 8.461], [3.144, 2.26, 6.508], [7.404, 5.846, 12.43], [1.388, 6.0, 6.462], [6.006, 1.915, 10.71], [4.971, 0.527, 5.755], [1.425, 5.749, 12.938], [1.742, 9.541, 5.563], [10.346, 5.0, 10.724], [8.966, 5.626, 8.456], [7.786, 5.647, 10.812], [6.957, 9.2, 15.588], [0.643, 9.047, 7.92], [0.4, 2.81, 6.683], [0.562, 0.889, 10.088], [2.182, 4.626, 6.224], [4.032, 7.886, 11.763], [10.166, 0.54, 13.789], [7.006, 9.18, 5.51], [5.868, 2.868, 6.199], [1.496, 6.551, 7.993], [10.315, 5.756, 6.164], [2.583, 8.718, 11.529], [6.092, 8.199, 9.886], [8.16, 8.385, 6.343], [6.746, 0.536, 11.121], [7.827, 1.019, 12.251], [10.125, 0.452, 6.292], [8.85, 5.644, 6.833], [2.065, 1.535, 10.183], [0.329, 9.528, 6.382], [2.4, 8.233, 9.945], [4.987, 1.571, 8.259], [10.223, 1.364, 11.371], [0.099, 3.5, 13.032], [9.874, 1.693, 7.264], [0.497, 9.806, 10.192], [5.835, 9.888, 11.813], [2.157, 7.042, 5.485], [6.424, 7.23, 12.337], [5.619, 8.294, 11.461], [2.062, 3.894, 11.267], [8.749, 6.077, 13.246], [5.635, 9.435, 7.675], [4.702, 1.822, 6.666], [6.578, 3.609, 8.561], [3.113, 8.473, 7.537], [0.714, 4.615, 12.072], [9.214, 9.375, 11.983], [1.97, 3.516, 8.572], [2.565, 3.085, 9.98], [10.328, 1.296, 8.749], [8.047, 4.34, 6.369], [5.496, 2.658, 9.367], [7.188, 3.207, 7.091], [5.518, 9.542, 6.061], [3.419, 2.086, 21.401], [10.418, 0.615, 22.794], [1.682, 7.145, 16.801], [6.915, 2.085, 21.406], [5.164, 4.573, 23.171], [5.17, 7.014, 23.222], [5.063, 2.524, 15.983], [5.171, 9.822, 23.167], [0.025, 3.556, 17.602], [7.266, 6.127, 17.251], [8.645, 9.008, 19.486], [3.298, 9.756, 18.919], [1.693, 0.612, 19.38], [0.061, 4.824, 19.156], [10.416, 4.613, 21.214], [10.413, 7.337, 21.409], [10.424, 9.864, 21.21], [10.155, 0.905, 17.837], [1.671, 9.82, 23.165], [6.713, 9.814, 19.08], [3.416, 4.614, 21.215], [3.443, 4.702, 19.157], [10.417, 2.088, 21.408], [7.078, 5.068, 18.992], [1.652, 8.597, 19.608], [3.417, 7.334, 21.411], [8.665, 4.573, 23.169], [9.028, 6.129, 18.978], [6.921, 7.333, 21.402], [1.615, 1.97, 17.888], [8.844, 7.317, 17.174], [1.762, 5.841, 18.642], [1.671, 1.761, 23.217], [3.42, 0.615, 22.792], [3.37, 3.608, 15.638], [8.663, 7.017, 23.229], [3.395, 3.184, 17.783], [2.813, 0.455, 17.17], [5.134, 3.327, 19.614], [3.423, 9.859, 21.21], [6.917, 5.867, 22.798], [8.665, 3.203, 21.696], [5.113, 5.741, 18.884], [3.232, 8.334, 17.408], [1.687, 2.564, 15.717], [8.728, 3.569, 19.549], [6.916, 0.617, 22.796], [8.666, 8.453, 21.694], [5.509, 8.676, 15.131], [1.664, 4.569, 23.17], [8.671, 9.826, 23.162], [5.132, 8.639, 19.559], [8.709, 2.466, 17.74], [1.666, 8.45, 21.693], [0.043, 8.54, 17.484], [4.955, 0.494, 18.815], [6.952, 3.599, 17.668], [5.165, 1.766, 23.224], [5.166, 3.205, 21.696], [5.17, 8.451, 21.695], [1.661, 7.012, 23.223], [6.918, 9.863, 21.213], [10.412, 5.865, 22.799], [5.426, 2.228, 17.95], [1.651, 3.394, 19.607], [1.668, 3.203, 21.694], [3.414, 5.865, 22.801], [1.73, 8.136, 15.138], [8.665, 1.766, 23.223], [6.918, 4.611, 21.214], [0.076, 9.771, 19.116], [6.994, 8.899, 17.27], [7.271, 0.209, 15.195], [2.735, 10.129, 12.21], [5.129, 6.952, 16.799], [6.806, 2.544, 14.287], [1.816, 1.758, 13.135], [7.294, 1.096, 18.253], [-0.05, 7.288, 13.958], [3.052, 5.575, 16.153], [3.999, 5.277, 12.43], [10.288, 6.236, 16.226], [3.395, 9.588, 15.421], [10.318, 4.024, 15.221], [1.067, 8.158, 12.031], [6.399, 4.695, 12.944], [3.62, 3.381, 13.742], [9.466, 0.092, 15.758]]}, "run_times": ["melt and quench of 2 cells with the learned potential PET-MAD, 64 runs (160 atoms): 1,929 to 5,325 s each on 4 vCPUs (AMD EPYC, Intel Xeon).", "r²SCAN relaxation, 127 runs (160 atoms): 106 to 887 s each on 16 vCPUs (AMD EPYC, Intel Xeon).", "HSE06 single point, 4 runs (160 atoms): 398 to 723 s each on 16 vCPUs (AMD EPYC, Intel Xeon)."]}